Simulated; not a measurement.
{"formula": "Ag3SnTe4", "space_group": "I-42m", "property": "electron–phonon coupling and superconductivity", "method": {"name": "An attempt at harmonic phonons and their coupling to the electrons by linear response in r²SCAN, without spin–orbit coupling, and then at the isotropic Eliashberg equations, with an assumed μ* of 0.13, the conventional value (arXiv:cond-mat/9604124), which we take at the phonons' root mean square energy", "program": "dft"}, "notes": ["The second relaxation and the linear response have no dispersion forces."], "caution": "Some of these results are doubtful; see the notes after them.", "values": {"electron_phonon_coupling_lambda": null, "superconducting_temperature_K": null}, "structure": {"cell": {"a": 6.314, "c": 12.888}, "sites": [["Ag", "2a", 0, 0, 0], ["Ag", "4d", 0, 0.5, 0.25], ["Sn", "2b", 0, 0, 0.5], ["Te", "8i", 0.2475, 0.2475, 0.1268]], "relaxed_in": "r²SCAN+rVV10", "starting_structure": "a calculated one from the Alexandria database"}, "ground_state": {"method": "r²SCAN+rVV10", "program": "dft", "energy_above_hull_meV_per_atom": 45, "magnetic_order": "none"}, "notes_on_the_results": {"notes": ["No value is given. Its Fermi surface has features that are too fine for the mesh. There were 2 runs, in which the phonons' mesh, the k-points and the Fermi surface's mesh stood for supercells of the following widths. At 13, 39 and 103 Å, the Fermi surface wasn't well resolved, and λ was 0.39. At 13, 39 and 155 Å, the same happened. No larger mesh was tried, by our limits on a calculation's memory and time.", "The run's numbers follow all the same. They may be far off.", "The DFT code relaxed the crystal again in r²SCAN, where its volume is 2.0% larger. Linear response gave its harmonic phonons and their coupling to the electrons, on a mesh that stands for a supercell 13 Å wide. The electrons' smearing of 0.4 eV, with which the phonons were calculated, can hide a weak charge-density wave. For the sums over the Fermi surface, the phonons and their coupling were interpolated onto a much denser mesh.", "Coupling: λ = 0.39, with 0.62 states per eV per atom at r²SCAN's Fermi level. The density of states is averaged over much less than 0.1 eV, and a mean over that range differs from it. The phonons that couple have a logarithmic mean of 5.6 meV and a root mean square of 9.7 meV, so λ⟨ω²⟩ = 36 meV². That product goes inversely as the mass of the atoms that move, so it weighs light atoms most, and compares the strength of scattering only between crystals of like masses. The highest phonon is 21.6 meV.", "Phonons under 4.6 meV give half of λ. By wavevector, the 36% of the zone that couples most strongly gives half. The three lowest of the 24 branches give 39%. By the atoms that move, Ag gives 0.15, Sn gives 0.05 and Te gives 0.19.", "Transition: the isotropic Eliashberg equations give none down to 0.1 K with an assumed repulsion of μ* = 0.13, and 0.18 K with 0.10.", "The coupling makes the electrons 1 + λ = 1.39 times as heavy, and with that their heat capacity over the temperature is γ = 16.33 mJ/(mol K²) per formula unit. The bands alone give a plasma energy of E = 2.7 eV and a Fermi speed of v = 0.38 × 10⁶ m/s, in the mean over directions. With no isotropic transition, no gap, penetration depth or coherence length is given.", "With an eighth of the points on the mesh for the Fermi surface, λ comes out within 1%. The density of states on the mesh for the Fermi surface is 14% above the converged one, so λ is probably about as much too high. The figure that is given for the states at the Fermi level is the converged one, and not the mesh's. These numbers are from the run at 13, 39 and 155 Å. The phonons were calculated directly at none of the wavevectors that would double the primitive cell, so an instability there could be missed."], "on_the_method": {"known_error": "In our tests on 39 superconductors it gave 0.3 to 5.5 times the measured transition temperature, and typically 1.3 times, on 20 its λ was typically 1.5 times the value inferred from experiment, and a few metals that hardly superconduct, or don't, got transitions of up to 12 K. Those runs had passed the checks that this one failed."}}, "run_times": {"this_property": ["r²SCAN single point, 2 runs (8 atoms): 10 s (32 k-points) and 37 s (392 k-points) on 4 vCPUs (Intel Xeon).", "r²SCAN relaxation (8 atoms, 147 k-points, 5 steps): 29 s on 4 vCPUs (Intel Xeon).", "r²SCAN DFPT electron–phonon coupling with its ground state, Boltzmann resistivity and Eliashberg equations, 2 runs (8 atoms, 243 k-points, 9-point q-mesh): 21 min (4,608-point fine k- and q-mesh) and 23 min (15,552-point fine k- and q-mesh) on 60 vCPUs (Intel Xeon).", "Together these used 44 vCPU-hours."]}}